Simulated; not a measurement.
{"series": "Permittivity and gap: Ruddlesden–Popper Sr₄Ti₃O₁₀ with n times 1 Ba for Sr, in the lowest arrangement found, stress-free", "what_changes": "the share", "about": "These values are gathered from the members' own records, and the series may have further members that aren't given here. A pair of members is compared in the methods that have both. The methods disagree on it if two put it in opposite orders, each by more than any stated margin, and it's otherwise too close to tell if one is within that margin. Signs are counted likewise. A percentage is null where the mean size is within the margin. Agreement between methods doesn't show that they're right.", "quantities": [{"quantity": "1000 over the mean static permittivity", "methods_and_checks": [{"for": ["n = 0"], "about": "DFT in VASP at 0 K, in small ordered cells, from structures that the learned potential PET-MAD proposed. Each functional has its own relaxations. A ferroelectric cell's permittivity is that of one frozen domain. So a dopant or strain that makes it more polar can lower it here, and yet raise it at room temperature, by bringing the Curie point nearer. No such permittivity has a check against measurements. Of the checks against measurements that bear on such cells, r²SCAN+rVV10 passed 2 and missed 2, as the members' records say."}, {"for": ["n = 1 in 2 formula units, Sr₇BaTi₆O₂₀", "n = 2 in 2 formula units, Sr₆Ba₂Ti₆O₂₀", "n = 4 in 2 formula units, Sr₄Ba₄Ti₆O₂₀"], "about": "DFT in VASP at 0 K, in small ordered cells, from structures that the learned potential PET-MAD proposed. Each functional has its own relaxations. A ferroelectric cell's permittivity is that of one frozen domain. So a dopant or strain that makes it more polar can lower it here, and yet raise it at room temperature, by bringing the Curie point nearer. No such permittivity has a check against measurements. Of the checks against measurements that bear on such cells, r²SCAN+rVV10 passed 2 and missed 3, as the members' records say. It missed the check of changes with doping and alloying. A doped cell is one arrangement in one shape of cell, either of which can decide the sign of a change."}], "members": [{"member": "n = 0", "note": "Its own record lists a doubt.", "r²SCAN+rVV10": 5.4, "LDA": 6.7}, {"member": "n = 1 in 2 formula units, Sr₇BaTi₆O₂₀", "note": "Its own record lists a doubt.", "r²SCAN+rVV10": 3.0, "LDA": 6.1}, {"member": "n = 2 in 2 formula units, Sr₆Ba₂Ti₆O₂₀", "note": "As the cell repeats, its added Ba atoms form endless sheets of sites under 4 Å apart. By formal charges, its ions' shifts give a polarisation in µC/cm² of 2.4 in r²SCAN+rVV10, 4 in PBEsol and 1 in the LDA. Its own record lists a doubt.", "r²SCAN+rVV10": 1.8, "LDA": 5.0}, {"member": "n = 4 in 2 formula units, Sr₄Ba₄Ti₆O₂₀", "note": "As the cell repeats, its added Ba atoms form endless sheets of sites under 4 Å apart. By formal charges, its ions' shifts give a polarisation in µC/cm² of 8.2 in r²SCAN+rVV10, 8.3 in PBEsol and 0 in the LDA. Its own record lists a doubt.", "r²SCAN+rVV10": 7.0, "LDA": 2.2}], "agreement": {"margin": 0.3, "all methods": {"on_each_member's_sign": {"agree": 4, "disagree": 0}, "on_each_pair's_order": {"agree": 1, "disagree": 5}}, "LDA against r²SCAN+rVV10": {"on_each_member's_sign": {"agree": 4, "disagree": 0}, "on_each_pair's_order": {"agree": 3, "disagree": 3}, "mean_difference": 0.7, "mean_absolute_difference_as_percent_of_the_mean_size": 72.1, "mean_absolute_difference_in_changes_between_members_as_percent_of_their_mean_size": 143.3}}}, {"quantity": "the permittivity between fields of ±1 MV/cm along the most polarisable axis", "methods_and_checks": [{"for": ["n = 0"], "about": "DFT in VASP at 0 K, in small ordered cells, from structures that the learned potential PET-MAD proposed. Each functional has its own relaxations. Of the checks against measurements that bear on such cells, r²SCAN+rVV10 passed none and missed 1, as the members' records say."}, {"for": ["n = 1 in 2 formula units, Sr₇BaTi₆O₂₀", "n = 2 in 2 formula units, Sr₆Ba₂Ti₆O₂₀", "n = 4 in 2 formula units, Sr₄Ba₄Ti₆O₂₀"], "about": "DFT in VASP at 0 K, in small ordered cells, from structures that the learned potential PET-MAD proposed. Each functional has its own relaxations. Of the checks against measurements that bear on such cells, r²SCAN+rVV10 passed none and missed 1, as the members' records say. A doped cell is one arrangement in one shape of cell, either of which can decide the sign of a change."}], "members": [{"member": "n = 0", "note": "Its own record lists a doubt.", "r²SCAN+rVV10": 147.0, "LDA": 135.0}, {"member": "n = 1 in 2 formula units, Sr₇BaTi₆O₂₀", "note": "Its own record lists a doubt.", "r²SCAN+rVV10": 161.0, "LDA": 143.0}, {"member": "n = 2 in 2 formula units, Sr₆Ba₂Ti₆O₂₀", "note": "As the cell repeats, its added Ba atoms form endless sheets of sites under 4 Å apart. The field switches it in r²SCAN+rVV10 and PBEsol. Its own record lists a doubt.", "r²SCAN+rVV10": 173.0, "LDA": 148.0}, {"member": "n = 4 in 2 formula units, Sr₄Ba₄Ti₆O₂₀", "note": "As the cell repeats, its added Ba atoms form endless sheets of sites under 4 Å apart. The field switches it in r²SCAN+rVV10 and PBEsol. Its own record lists a doubt.", "r²SCAN+rVV10": 202.0, "LDA": 161.0}], "agreement": {"margin": 4.8, "all methods": {"on_each_member's_sign": {"agree": 4, "disagree": 0}, "on_each_pair's_order": {"agree": 6, "disagree": 0}}, "LDA against r²SCAN+rVV10": {"on_each_member's_sign": {"agree": 4, "disagree": 0}, "on_each_pair's_order": {"agree": 6, "disagree": 0}, "mean_difference": -24.0, "mean_absolute_difference_as_percent_of_the_mean_size": 14.1, "mean_absolute_difference_in_changes_between_members_as_percent_of_their_mean_size": 53.1}}}, {"quantity": "the gap, in eV", "methods_and_checks": [{"for": ["n = 0"], "about": "DFT in VASP at 0 K, in small ordered cells, from structures that the learned potential PET-MAD proposed. Each functional has its own relaxations, but for the hybrids and any G₀W₀, which are on the r²SCAN+rVV10 structures. Of the checks against measurements that bear on such cells, HSE06 passed 1 and missed none, as the members' records say."}, {"for": ["n = 1 in 2 formula units, Sr₇BaTi₆O₂₀", "n = 2 in 2 formula units, Sr₆Ba₂Ti₆O₂₀", "n = 4 in 2 formula units, Sr₄Ba₄Ti₆O₂₀"], "about": "DFT in VASP at 0 K, in small ordered cells, from structures that the learned potential PET-MAD proposed. Each functional has its own relaxations, but for the hybrids and any G₀W₀, which are on the r²SCAN+rVV10 structures. Of the checks against measurements that bear on such cells, HSE06 passed 1 and missed none, as the members' records say. A doped cell is one arrangement in one shape of cell, either of which can decide the sign of a change."}], "members": [{"member": "n = 0", "note": "Its own record lists a doubt.", "r²SCAN+rVV10": 2.27, "LDA": 1.88, "HSE06": 3.4, "dielectric-dependent hybrid": 3.45}, {"member": "n = 1 in 2 formula units, Sr₇BaTi₆O₂₀", "note": "Its own record lists a doubt.", "r²SCAN+rVV10": 2.23, "LDA": 1.82, "HSE06": 3.36, "dielectric-dependent hybrid": 3.4}, {"member": "n = 2 in 2 formula units, Sr₆Ba₂Ti₆O₂₀", "note": "As the cell repeats, its added Ba atoms form endless sheets of sites under 4 Å apart. Its own record lists a doubt.", "r²SCAN+rVV10": 2.19, "LDA": 1.79, "HSE06": 3.31, "dielectric-dependent hybrid": 3.35}, {"member": "n = 4 in 2 formula units, Sr₄Ba₄Ti₆O₂₀", "note": "As the cell repeats, its added Ba atoms form endless sheets of sites under 4 Å apart. Its own record lists a doubt.", "r²SCAN+rVV10": 2.29, "LDA": 1.79, "HSE06": 3.41, "dielectric-dependent hybrid": 3.45}], "agreement": {"margin": 0.02, "all methods": {"on_each_member's_sign": {"agree": 4, "disagree": 0}, "on_each_pair's_order": {"agree": 3, "disagree": 1, "too_close_to_tell": 2}}, "LDA against r²SCAN+rVV10": {"on_each_member's_sign": {"agree": 4, "disagree": 0}, "on_each_pair's_order": {"agree": 3, "disagree": 1, "too_close_to_tell": 2}, "mean_difference": -0.425, "mean_absolute_difference_as_percent_of_the_mean_size": 18.9, "mean_absolute_difference_in_changes_between_members_as_percent_of_their_mean_size": 100.0}, "HSE06 against r²SCAN+rVV10": {"on_each_member's_sign": {"agree": 4, "disagree": 0}, "on_each_pair's_order": {"agree": 5, "disagree": 0, "too_close_to_tell": 1}, "mean_difference": 1.12, "mean_absolute_difference_as_percent_of_the_mean_size": 50.1, "mean_absolute_difference_in_changes_between_members_as_percent_of_their_mean_size": 11.8}, "dielectric-dependent hybrid against r²SCAN+rVV10": {"on_each_member's_sign": {"agree": 4, "disagree": 0}, "on_each_pair's_order": {"agree": 5, "disagree": 0, "too_close_to_tell": 1}, "mean_difference": 1.17, "mean_absolute_difference_as_percent_of_the_mean_size": 52.0, "mean_absolute_difference_in_changes_between_members_as_percent_of_their_mean_size": 20.6}}}]}